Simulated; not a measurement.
{"formula": "SrLaGe4", "space_group": "I-4m2", "property": "Bader charges", "method": {"name": "r²SCAN, with Bader's analysis of the density", "program": "our DFT code", "known_error": "In our tests on over 100 crystals, our DFT code's and VASP's mean charges of an element differed by 0.01 e in the median, and by about 0.3 e at most, in perchlorates, where our DFT code's match a calculation with all the electrons."}, "notes": ["A Bader charge is not an oxidation state: in a salt it's usually smaller, and in an alloy it also counts how the atoms share the space.", "Our own script averages the atoms' charges, and gives any maximum of the density on a bond between two like atoms of a non-metal or metalloid to those atoms.", "Electrons between the atoms, as in an electride, count as an atom's unless the density has a maximum there."], "structure": {"cell": {"a": 4.583, "c": 14.127}, "sites": [["Sr", "2a", 0, 0, 0], ["La", "2c", 0, 0.5, 0.25], ["Ge", "4e", 0, 0, 0.4128], ["Ge", "4f", 0, 0.5, 0.6653]], "relaxed_in": "r²SCAN", "starting_structure": "a calculated one from the Open Quantum Materials Database"}, "values": {"mean_charges_e": {"Sr": 1.38, "La": 1.49, "Ge": -0.72}, "mean_basin_volumes_Å3": {"Sr": 19.8, "La": 24.6, "Ge": 26.0}}, "ground_state": {"method": "r²SCAN", "program": "our DFT code", "energy_above_hull_meV_per_atom": 22, "magnetic_order": "none"}, "run_times": {"this_property": ["Our DFT code, r²SCAN single point with Bader charges (6 atoms, 576 k-points): 19 s on 4 vCPUs (AMD EPYC)."]}}